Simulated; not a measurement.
{"formula": "Sc3AsOS", "space_group": "P2_1/m", "property": "electric field gradients and quadrupole couplings", "method": {"name": "r²SCAN", "program": "dft", "known_error": "In our tests on 74 crystals, 83 quadrupole couplings of various elements lay typically 10% from the measured ones, and within 25% four times in five, though small ones can be far off."}, "notes": ["The gradients are for atoms at rest. Vzz is the tensor's principal value of largest size. A coupling is the size of eQVzz/h, for the isotope's tabulated quadrupole moment Q (Stone, IAEA, INDC(NDS)-0833, 2021). A site's number counts its element's sites in the structure's order."], "caution": "Some of these results are doubtful; see the notes after them.", "values": {"sites": {"Sc1": {"Vzz_1e21_V_per_m2": 3.17, "asymmetry": 0.12, "isotope": "45Sc", "quadrupole_coupling_size_MHz": 16.8, "highest_NQR_line_MHz": 3.6}, "Sc2": {"Vzz_1e21_V_per_m2": -3.97, "asymmetry": 0.18, "isotope": "45Sc", "quadrupole_coupling_size_MHz": 21.1, "highest_NQR_line_MHz": 4.51}, "Sc3": {"Vzz_1e21_V_per_m2": -3.65, "asymmetry": 0.13, "isotope": "45Sc", "quadrupole_coupling_size_MHz": 19.4, "highest_NQR_line_MHz": 4.16}, "As": {"Vzz_1e21_V_per_m2": 5.68, "asymmetry": 0.3, "Vzz_axis": "at 86° to its shortest bond (to Sc)", "isotope": "75As", "quadrupole_coupling_size_MHz": 42.7, "highest_NQR_line_MHz": 21.7}, "O": {"Vzz_1e21_V_per_m2": 0.52, "asymmetry": 0.28, "isotope": "17O", "quadrupole_coupling_size_MHz": 0.32, "highest_NQR_line_MHz": 0.094}, "S": {"Vzz_1e21_V_per_m2": -0.86, "asymmetry": 0.44, "isotope": "33S", "quadrupole_coupling_size_MHz": 1.45, "highest_NQR_line_MHz": 0.747}}}, "structure": {"cell": {"a": 7.613, "b": 3.671, "c": 7.98, "beta": 99.48}, "sites": [["Sc", "2e", 0.0947, 0.25, 0.3397], ["Sc", "2e", 0.3291, 0.25, 0.995], ["Sc", "2e", 0.6033, 0.25, 0.3567], ["As", "2e", 0.6653, 0.25, 0.7097], ["O", "2e", 0.6, 0.25, 0.0915], ["S", "2e", 0.1498, 0.25, 0.6669]], "relaxed_in": "r²SCAN", "starting_structure": "a calculated one from the Alexandria database"}, "ground_state": {"method": "r²SCAN", "program": "dft", "energy_above_hull_meV_per_atom": 102, "magnetic_order": "none"}, "notes_on_the_results": {"notes": ["By Löwdin's projections, As's p orbital along the axis of Vzz holds 1.39 electrons, and the two across it 1.40 each on average. These counts move charge from anions to cations, so they compare only between sites with like neighbours, and to about 0.03 electron. In our tests an imbalance of under 0.2 electron followed the gradient poorly.", "At Sc1, Sc2, Sc3, O and S, a coarser mesh of k-points may change the gradient by up to a quarter, or by 0.04 × 10²¹ V/m² where it is small."]}, "run_times": {"this_property": ["r²SCAN single point with electric field gradients, 2 runs (12 atoms): 17 s (400 k-points) and 23 s (864 k-points) on 16 vCPUs.", "r²SCAN single point (12 atoms, 400 k-points): 15 s on 16 vCPUs (AMD EPYC).", "Together these used 15 vCPU-minutes."]}}